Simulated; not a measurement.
{"title": "A matched pair for the selective deposition of HfO₂: Hf(MeCp)₂Me(OMe), with no inhibitor, on W(110) and on Si₃N₄", "precursor": "Hf(MeCp)₂Me(OMe) [methoxo(methyl)bis(methylcyclopentadienyl)hafnium]", "series": ["Selective deposition: each precursor, with no inhibitor, on two surfaces. The first is bare W(110), and the second is amorphous Si₃N₄ with 4.3 NH₂ and 4.3 NH per nm²"], "method": "Plane-wave PAW DFT, on periodic slabs. Learned potentials quenched any glass and proposed the poses and paths, and r²SCAN+rVV10 refined the lowest, so it gives the structures, bond lengths and charges. The other functionals' energies are single points on those structures, with hybrids only where the slab has a gap. A lower pose or path may exist, and only a few sorts of first reaction were searched.", "known_errors": "Such calculations failed our test of whether they predict a measured selectivity. A kinetic rule, which we fixed beforehand, turned their energies into a call of growth on one surface, on the other, or with no selectivity. It was right for 22 of 50 published cases (44%), where always saying “no selectivity” is right for 25. Of the 25 selective cases it got 6 and had 3 backwards, and it called 9 of the other 25 selective. Where all the functionals agreed it was right for 19 of 38. On 24 further cases it got 11, as does that same guess. This tests the slabs, the energies and that rule together, and says nothing of any one energy's accuracy. The simpler comparisons of rates that are given here weren't tested themselves, and neither they nor the methods' agreement should be read as a forecast of whether or where a film grows. Each surface is one small, ideal patch, which is taken to stay as it is. A rate is that of the most reactive site that was found, however scarce, so a face with few such sites can seem as reactive as one with many. Steps, grain boundaries, dirt, later reactions, the precursor's decomposition in the gas and the growth of nuclei are left out, so a ratio of first steps' rates isn't a film's selectivity. This method's transition states missed our check against measurements: r²SCAN+rVV10 put 18 of 19, mostly of small molecules on silicon and metals, lower against the gas than experiments do, and was off by 0.38 eV on average (76% of their mean size, or 3.7 decades in a rate at 250 °C), and rev-vdW-DF2 by 0.30 eV (59%). A second check judged r²SCAN+rVV10's mean errors by pass marks that we fixed beforehand. Its measurements are mostly of small molecules, and its desorptions mostly of weakly bound ones, near 200 K. The 55 free-energy barriers to desorption from metals were 22% off, mostly too high, which passes, but is no better than guessing one value for all (rev-vdW-DF2 was 30% off, mostly too low, and misses). Without Au and Ag r²SCAN+rVV10's error is 32%, which would miss. The 31 on bare oxides and graphite were 18% off, which passes (rev-vdW-DF2 was 29% off, and misses). The 20 prefactors of desorption were 1.5 decades off, mostly too high, which only just passes, but is no better than guessing one value for all. The 16 free-energy barriers to a first reaction on metals were 26% off, mostly too low, which misses (rev-vdW-DF2 was 26% off, mostly too low, and misses). The 14 free-energy barriers to a layer's decomposition on metals were 51% off, mostly too high, which misses, and is no better than guessing one value for all (rev-vdW-DF2 was 50% off, and misses). The worst was four times too high, in a perfect layer that left its fragments no free site, and 3 more layers gave no value. The 10 chances that a precursor reacts at a collision were 4.2 decades off, too high in 8, which misses, and is no better than guessing one value for all (rev-vdW-DF2 was 4.0 decades off, too high in 8, and misses). About half of those references are our estimates from the dose that saturates a face, whereas the calculation is for its best site. The 12 chances that H₂ or CH₄ reacts at a collision with a metal were 1.6 decades off, too high in 12, which passes (rev-vdW-DF2 was 1.0 decades off, too high in 10, and passes). The 43 full layers' densities were 27% off, which misses. On metals the outcome was right for 42 of 43 molecules that react on heating, and 18 of 27 that leave whole, which misses. Another 5 of its slowest cases hadn't ended. No rate was checked for a precursor of Mo, Ru or Hf, on a native oxide, or for any precursor on a layer. The Si₃N₄ slab isn't in its lowest form. The values here count from the slab as it was prepared, unless they say otherwise.", "definitions": "Energies are electronic ones, in eV, with no zero-point term. A binding energy, a top and a reaction energy count from the surface and the molecule apart, and are negative where they lie lower. A reaction's top is its highest saddle, or what stands in for one, and its products may lie higher still. Its barrier is that top above the whole molecule's bound state, as it's given. No barrier was searched between that state and the gas or a path's start, so the desorption barrier is taken as the binding's size. A reaction's values are those of the site where its path was followed, and its product may lie lower at another. A table of the fastest reaction's rates takes each method's own fastest at each temperature. A star marks what is bound to the surface, and ·H a molecule or ligand that has taken up a hydrogen.", "rates": {"about": "Rates are by transition-state theory, from each named method's energies on r²SCAN+rVV10's structures, with a value for each temperature. The spread is the range of the methods' logarithms. rev-vdW-DF2 and optB88-vdW are close kin, so their agreement shows little. Gases are ideal, with their translation, rigid rotation, symmetry number and spin. Calculated vibrations are r²SCAN+rVV10's harmonic ones, of the whole molecule and of the surface's light atoms that it engages. A small imaginary one counts as real, and any under 50 cm⁻¹ is raised to that. Estimated vibrations come from a rule of ours, which turns a gas's rigid motions into soft vibrations and is fitted to calculated ones, so their prefactors are only typical ones. On 919 calculated states, most of them outside that fit, it misses the free energy's thermal part by 12% on average (about 13-fold in a rate at 280 °C), and by far more with bulky ligands, so it's shifted to match a like calculated state where there is one. Every site is taken to cover 0.2 nm², to match the calculated one, to ignore its neighbours and to trap each molecule that strikes it while it's empty. Desorption follows from that by detailed balance. “At once” marks a constant over kT/h, about 10¹³ s⁻¹, where this theory fails and no spread is given. A reaction's rate is how fast an unreacted site is converted for good, if that were its only reaction. A product can fall back until its by-product leaves, or until a further step uses it up, which is assumed to take a second. Only the time that a site spends unreacted is counted, so a rate can exceed that step's. An H atom that splits off an arriving molecule on a metal is assumed not to return. The rate includes the wait for a molecule, so it can't exceed the collisions, and methods that all reach that limit may still differ on the barrier. Tunnelling, other conformers and a weakly bound molecule's free gliding are left out, so the spread isn't the whole error. These are single steps on an ideal face, and not rates of growth.", "celsius": [150, 250, 350], "pressures_Pa": {"precursor": 10}}, "surfaces": {"W(110)": {"is": "bare W(110)", "work_function_eV": {"r²SCAN+rVV10": 4.99}}, "Si₃N₄": {"is": "amorphous Si₃N₄ with 4.3 NH₂ and 4.3 NH per nm²", "note": "This is one patch of 1.2 nm² of one glass, whose sites differ from each other and from other patches'. Its top has tetrahedra that share an edge, which may be unusually reactive.", "slab's_band_edges_from_the_vacuum_eV": {"r²SCAN+rVV10": {"highest_filled": -4.53, "lowest_empty": -0.76}, "HSE06-D3(BJ)": {"highest_filled": -5.15, "lowest_empty": -0.75}}}}, "precursor_on_the_clean_surfaces": {"Si₃N₄": {"cell": "1.16 nm², 105 atoms before the gas, 1×1 k-points and 540 eV", "whole_molecule": {"held_by": "1 hydrogen bond between its O and the face's H", "shortest_distances_Å": {"its O to the face's H": 2.02}, "bader_charge_of_the_bound_molecule_e": 0.0, "binding_energy_eV": {"r²SCAN+rVV10": -1.04, "rev-vdW-DF2": -0.92, "optB88-vdW": -1.24, "HSE06-D3(BJ)": -1.2, "ωB97M-V": -1.17, "spread": "0.32 eV (31%)"}, "vibrations": "calculated", "desorption": {"log10_prefactor_per_second_at_250_C": 19.7, "log10_rate_constant_per_second": {"r²SCAN+rVV10": [8.5, 10.7, 12.1], "rev-vdW-DF2": [10.1, 11.9, "at once"], "optB88-vdW": [6.3, 8.8, 10.6], "HSE06-D3(BJ)": [6.7, 9.2, 10.9], "ωB97M-V": [7.0, 9.5, 11.1], "spread": [3.8, 3.1, null]}}}, "fastest_reaction_by_r²SCAN+rVV10_at_250_C": {"equation": "N–H* + Hf(MeCp)₂Me(OMe) → N–Hf(MeCp)₂Me* + MeOH", "sort": "exchange of its OMe with the face's N–H", "lengths_at_its_top_Å": {"N–H, parting": 1.39, "H–O, forming": 1.12, "Hf–N, forming": 2.31}, "reaction_energy_with_the_by_product_in_the_gas_eV": {"r²SCAN+rVV10": -0.12, "rev-vdW-DF2": -0.03, "optB88-vdW": -0.28, "HSE06-D3(BJ)": -0.44, "ωB97M-V": -0.35, "spread": "0.41 eV (342%)"}, "desorption_barrier_of_the_by_product_eV": {"r²SCAN+rVV10": 0.32, "rev-vdW-DF2": 0.24, "optB88-vdW": 0.33, "HSE06-D3(BJ)": 0.27, "ωB97M-V": 0.28, "spread": "0.09 eV (28%)"}, "vibrations": "calculated", "log10_prefactor_per_second_at_250_C": 10.8}, "other_reactions": [{"equation": "N–H* + Hf(MeCp)₂Me(OMe) → N–Hf(MeCp)₂(OMe)* + CH₄", "r²SCAN+rVV10": {"reaction_energy_with_the_by_product_in_the_gas_eV": -1.95}}]}}, "comparison": {"about": "These are calculated steps on ideal slabs, and no forecast of whether or where a film grows, even where the methods agree. A rule that we built on such steps called 22 of 50 published cases of selective deposition rightly (44%), where always saying “no selectivity” gets 25. What follows comes from the same states as the rates above. The precursor's uptake is how often an empty site gains it for at least a second. Where the bound molecule stays that long, every collision is assumed to count, less any that a calculated saddle before that state turns back. Otherwise it's the collisions times the chance of its likeliest reaction that leaves its central atom there. It has a range where a product can fall back or carry that atom off, or where the whole molecule, if it ignored its neighbours, would fill most sites but leaves within a second, as the further step that uses that state up takes a second or no time. Where r²SCAN+rVV10 has a by-product leave within that second, its calculated exit is the further step, and gives no range.", "log10_of_the_precursor's_uptake_on_W(110)_over_that_on_Si₃N₄": {"r²SCAN+rVV10": [8.5, 8.6, 8.6], "rev-vdW-DF2": [10.3, 10.1, 9.9], "optB88-vdW": [6.7, 7.1, 7.4], "spread": [3.6, 3.0, 2.5]}, "at_250_C": "By r²SCAN+rVV10, on W(110) the precursor binds by 3.1 eV and stays, and is assumed to be taken up at every collision, which is an upper limit, as any barrier on its way in is left out. On W(110) its bound state already has a bond far longer than in the gas, and so is partly reacted. On Si₃N₄ the precursor is taken up by reacting (N–H* + Hf(MeCp)₂Me(OMe) → N–Hf(MeCp)₂Me* + MeOH), at about 10^-5 s⁻¹. Its calculated uptake is at least tenfold faster on W(110) by all 3 methods."}, "run_times": {"about": "Measured hours of all the calculations that this pair draws on, most of which other records share. A card is a GPU.", "programs": ["dft", "dft", "PET-MAD-S 1.6.0", "simple-dftd3 1.7"], "r²SCAN+rVV10": {"core_hours": 679.43, "card_hours": 0.62}, "rev-vdW-DF2": {"core_hours": 37.71}, "optB88-vdW": {"core_hours": 39.1}, "HSE06-D3(BJ)": {"core_hours": 0.06, "card_hours": 0.04}, "ωB97M-V": {"core_hours": 0.16, "card_hours": 0.09}, "searches, and other runs": {"core_hours": 138.15, "card_hours": 0.08}}}